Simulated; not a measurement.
{"step": "Ru(acac)2(CO)2* → Ru(acac)2(CO)* + CO*", "covered_by": "acac*, 2 in the cell, or 1.2 a nm²", "abbreviations": {"acac": "acetylacetonate, C5H7O2"}, "face": "Ru(10-15)", "about": "Part of a network of reactions for the thermal atomic layer deposition of Ru on itself. The slab was cut from the crystal at rev-vdW-DF2's lattice (a = 2.711, c = 4.276 Å), and is 7.2 Å thick, with its lowest 50% of atoms held. It has narrow (0001) terraces, between steps of both close-packed sorts. In rev-vdW-DF2's tests of this slab with Cl, CO and an adatom, a finer k-mesh than the energies' moved an energy of adsorption by up to 0.01 eV (0.6%), a wider cell (where the site was the same) by 0.01 eV (0.6%), and more held layers by 0.13 eV (7.0%), where the percentages are of those energies' mean size.", "method": "Plane-wave PAW DFT in our DFT code. rev-vdW-DF2 made the structures and vibrations, from starts that learned potentials proposed, and r²SCAN+rVV10, optB88-vdW and RPBE are single points on those structures. optB88-vdW is close kin to rev-vdW-DF2, so their agreement shows little. RPBE has no dispersion, so it binds large fragments too weakly, to the slab and to each other. A star marks what is adsorbed. Energies are electronic, with no zero-point energy unless they say so. PET-MAD ran with D3 dispersion. The slab is Ru100, with its lowest 50 atoms held, in a cell of 1.69 nm² by 27.5 Å, with a dipole correction. Its k-mesh is 2×2 shifted for structures and 2×2 shifted for energies, which are extrapolated from a Gaussian smearing of 0.2 eV. Each energy had a search for lower electronic states. rev-vdW-DF2's also tested for a magnet, and the other methods have spin only where it found one. In a bond or a structure the slab's atoms are marked (s) and the layer's (l), and z is from the slab's highest atom under the layer alone. Atoms count as bonded within 1.22 times the sum of their covalent radii plus 0.1 Å, and hollows of different stacking aren't told apart. Wavenumbers are with the slab held still, so by the reduced mass the stretch of a bond to one of its atoms is too low, by up to about half where that atom is much the lighter. The layer is held still too, so the stretch of a heavy atom's bond to one of its light atoms can be several times too low. The layer's copies are spectators, and whatever the equation names is added to them. Every structure has that same count, which stay whole on the slab but are arranged anew, and its energy is taken against the layer alone, as its own search arranged it, which needn't be the lowest way. What is added can squeeze the spectators into the rest of a small cell, which can cost more than on a wide face at this coverage. Only a metal atom that is added, bare or in a complex, may bond to spectators, and not if one of its ligands is their like. Any other bond to one counts as another species, and so as another step. Whether such a layer would form, or last at a process's temperature, isn't tested here. Each reactant and product is at its lowest found, in a cell of its own with the whole layer. But Ru(acac)2(CO)2* was sought by landing the free molecule, so a lower form may lie behind a barrier. A path may pass through such a form, and the values still count from the given one.", "the_layer_alone_in_rev-vdW-DF2": {"copies_by_their_bonds": {"O to 2 Ru (×2)": 1, "C to 1 Ru (×2); O to 1 Ru (×2)": 1}}, "search": "The learned potential PET-MAD began 18 scans and 40 guesses with the bonds half made, tried tops in 64 further arrangements of the spectators, and refined the lowest. DFT tried 3 of its lowest paths, and a lower one may exist. Moves between sites, of the spectators too, are taken to be faster than the step.", "known_errors": ["Against 15 barriers of small molecules on Ru, Rh, Ir and NiAl, derived from measurements (three are those of functionals that match molecular beams, one of them RPBE), the mean absolute error was 0.41 eV (46% of the mean size) in rev-vdW-DF2, 0.50 (55%) in r²SCAN+rVV10, 0.35 (39%) in optB88-vdW and 0.16 (18%) in RPBE. On average rev-vdW-DF2 put the 7 from the gas 0.56 eV (77%) too low, the 5 splittings on the surface 0.29 eV (31%) too low and the 3 recombinations 0.28 eV (22%) too high. In rev-vdW-DF2, 29 differences between them of over 0.2 eV (0.87 on average) were 58% off, and 86% had the right sign. So rev-vdW-DF2 missed our pass mark (0.2 eV and 25%, with differences under 50% off and 85% right in sign). RPBE met it. Trends between faces are barely tested. No measured case had a halogen, a precursor or a large ligand, or was on Mo or a silicide.", "In all 26 whole reactions that were checked against tabulated enthalpies (of metal halides, carbonyls and RuO₄), all four methods put the way from the gaseous precursor to the film too far uphill, by a mean 1.6 to 1.9 eV a molecule (47% to 57% of the mean size). Their spread doesn't show this error, and how it's shared among the steps is unknown.", "That check is of clean faces. Among spectators only two values were checked, water's binding among O on Ru and CO's barrier to burning among O on Rh (with 0.44 of a layer, against the measured 0.5), and the mean absolute error was 0.18 eV (20% of the mean size) in rev-vdW-DF2, 0.33 (37%) in r²SCAN+rVV10, 0.18 (21%) in optB88-vdW and 0.27 (30%) in RPBE. These are too few for a pass.", "A lower arrangement may exist. A fragment that is no step's reactant has seldom had such a start.", "Of 161 random states and tops on covered faces, a search twice as long from another seed found one lower by over 0.1 eV for 29 (18%), by 1.12 eV at most, and only a higher one for 25. It found one for 1 of the 2 that had none.", "In 14 random cases with no spin in the narrower cells, VASP's r²SCAN+rVV10 gave the saddles' heights over their two ends within 0.008 eV of this program's on average (1.0% of their mean size), and 0.04 eV at worst."], "outcome": "The top is a saddle that was converged on DFT's forces, with a negative curvature along its mode. DFT relaxations from its two sides gave the structures before and after it. Those could stop at 0.05 eV/Å, so either may be a shelf and no true minimum.", "top_above_the_reactants_eV": {"covered": {"rev-vdW-DF2": 0.51, "r²SCAN+rVV10": 0.65, "optB88-vdW": 0.41, "RPBE": 0.0, "range": "0.65 eV, 166% of their mean size (0.24 eV without RPBE)"}}, "top_above_the_free_molecule_eV": {"covered": {"rev-vdW-DF2": -2.48, "r²SCAN+rVV10": -3.21, "optB88-vdW": -2.59, "RPBE": 1.72, "range": "4.93 eV, 197% of their mean size (0.73 eV without RPBE)", "signs": "differ, but only by RPBE's"}}, "rates": {"about": "By transition-state theory, at kT/h over the highest in free energy of the top and the two sides, with no tunnelling, diffusion or count of equivalent paths. Where two fragments meet, a constant is per site, and is to be multiplied by both coverages. The adsorbate's atoms vibrate harmonically on a rigid slab, with imaginary modes and those under 50 cm⁻¹ raised to that, which understates the entropy of what is loosely bound. They leave out the layer's own vibrations and the entropy of its arrangements. The products apart have no energy here, so no rise to them is counted.", "°C": [200, 300, 400], "forward": {"rev-vdW-DF2_zero_point_change_to_the_top_eV": -0.02, "rev-vdW-DF2_prefactor_over_the_top_at_300_°C_per_s": "2.8e+13", "log10_rate_constant_per_s": {"rev-vdW-DF2": [8.2, 9.2, 9.8], "r²SCAN+rVV10": [6.7, 7.9, 8.8], "optB88-vdW": [9.2, 10.0, 10.6], "RPBE": [13.0, 13.1, 13.1], "range": [6.3, 5.2, 4.3], "range_without_RPBE": [2.5, 2.1, 1.8]}}, "from_the_gas": {"about": "Of an ideal gas that is trapped at every collision, and then either leaves or takes this step, on 15 sites a nm². It assumes a free way to where the path begins, which may be a ready hole in the layer, so the real chance may be orders of magnitude lower.", "collisions_per_site_and_s_at_10_Pa": [4300.0, 3900.0, 3600.0], "log10_chance_per_collision_if_the_way_in_is_free": {"rev-vdW-DF2": [0.0, 0.0, 0.0], "r²SCAN+rVV10": [0.0, 0.0, 0.0], "optB88-vdW": [0.0, 0.0, 0.0], "RPBE": [-26.9, -23.7, -21.4], "range": [26.9, 23.7, 21.4], "range_without_RPBE": [0.0, 0.0, 0.0]}}}, "in_rev-vdW-DF2": {"apart": {"Ru(acac)2(CO)2*": "Ru to 1 Ru; C to 1 Ru (×4); O to 1 Ru (×4); C to 2 Ru"}, "along_the_path": {"before": {"eV_against_the_top_on_the_structures_mesh": -0.26, "parting_Ru1–C32_Å": 2.08, "bonded": "Ru to 1 Ru; C to 1 Ru (×2); O to 1 Ru (×4); C to 2 Ru (×2)"}, "top": {"eV_against_the_top_on_the_structures_mesh": 0.0, "parting_Ru1–C32_Å": 2.38, "bonded": "Ru to 1 Ru; C to 1 Ru (×2); O to 1 Ru (×4); C to 2 Ru; C to 3 Ru"}, "after": {"eV_against_the_top_on_the_structures_mesh": -0.21, "parting_Ru1–C32_Å": 3.04, "bonded": "Ru to 2 Ru; O to 1 Ru (×4); C to 1 Ru; C to 2 Ru; C to 3 Ru"}}, "at_the_top": {"bonds_to_the_slab_Å": {"Ru1–Ru(s)": [2.84], "C6–Ru(s)": [2.39], "O7–Ru(s)": [2.17], "C8–Ru(s)": [2.17], "C10–Ru(s)": [2.45, 2.47], "O15–Ru(s)": [2.18], "O29–Ru(s)": [2.16], "C32–Ru(s)": [1.96, 2.29, 2.35], "O33–Ru(s)": [2.2]}, "own_bonds_Å": {"C2–C6": 1.5, "Ru1–O7": 2.11, "C6–O7": 1.35, "C6–C8": 1.42, "C8–C10": 1.43, "C10–C11": 1.51, "Ru1–O15": 2.11, "C10–O15": 1.37, "C16–C20": 1.51, "Ru1–O21": 2.08, "C20–O21": 1.27, "C20–C22": 1.41, "C22–C24": 1.4, "C24–C25": 1.49, "Ru1–O29": 2.11, "C24–O29": 1.31, "Ru1–C30": 1.83, "C30–O31": 1.17, "Ru1–C32": 2.38, "C32–O33": 1.25}, "bader_charge_e": -1.4, "bader_charges_e": {"Ru1": 1.17, "C2": 0.01, "C6": 0.54, "O7": -1.1, "C8": -0.11, "C10": 0.45, "C11": 0.03, "O15": -1.03, "C16": 0.02, "C20": 0.77, "O21": -1.08, "C22": -0.05, "C24": 0.65, "C25": -0.01, "O29": -1.09, "C30": 0.93, "O31": -1.13, "C32": 0.42, "O33": -1.09}, "work_function_eV": {"the_layer_alone": 4.25, "with_it": 3.52}, "wavenumbers_cm-1": "190i 44 53 59 64 71 90 96 104 120 125 135 156 162 169 177 180 184 200 210 220 227 238 253 265 277 284 297 317 341 357 384 419 426 445 456 476 514 518 533 539 581 590 603 631 653 672 765 777 830 856 915 932 939 969 987 997 1006 1006 1008 1011 1096 1191 1195 1249 1262 1283 1331 1334 1342 1345 1352 1356 1376 1391 1393 1408 1416 1420 1424 1428 1457 1491 1533 1926 2770 2845 2902 2903 2936 2951 2954 3003 3012 3036 3036 3050 3052 3105", "to_the_nearest_spectators_Å": ["H14–H(l) 1.91", "O31–O(l) 3.24"], "structure_Å": "Ru1 0.00 0.00 1.81; C2 2.82 -3.11 1.89; H3 2.30 -3.33 2.85; H4 2.46 -3.86 1.16; H5 3.90 -3.27 2.04; C6 2.48 -1.70 1.47; O7 1.23 -1.52 1.01; C8 3.21 -0.64 2.08; H9 4.07 -0.94 2.69; C10 2.93 0.76 2.01; C11 3.84 1.65 2.83; H12 4.86 1.26 2.83; H13 3.45 1.70 3.87; H14 3.86 2.67 2.42; O15 1.68 1.28 1.81; C16 0.98 -1.85 5.63; H17 0.61 -2.75 6.14; H18 0.84 -0.98 6.30; H19 2.06 -1.95 5.45; C20 0.28 -1.60 4.33; O21 0.80 -0.68 3.61; C22 -0.86 -2.37 4.00; H23 -1.16 -3.10 4.74; C24 -1.61 -2.37 2.82; C25 -2.65 -3.42 2.61; H26 -2.28 -4.16 1.86; H27 -2.89 -3.95 3.53; H28 -3.56 -2.99 2.16; O29 -1.44 -1.55 1.82; C30 -1.16 0.97 2.84; O31 -1.89 1.42 3.63; C32 -0.55 1.77 0.32; O33 -1.10 2.71 0.94; Ru(s) -0.83 0.26 -0.89; Ru(s) 3.82 -0.36 0.01; Ru(s) 0.53 -2.07 -0.96; Ru(s) 2.54 2.12 -0.01; Ru(s) -2.08 -1.93 -0.21; Ru(s) 0.52 2.54 -1.62; Ru(s) -2.12 2.77 -1.01; H(l) 3.25 4.42 2.89; O(l) -4.30 1.46 1.47"}}, "notes": ["On the clean face's lowest proposed path DFT found no saddle, as it only falls towards the products, so there is no top to compare.", "Ru(acac)2(CO)2* is bound differently on the clean face (Ru to 2 Ru; C to 1 Ru (×3); O to 1 Ru (×3); C to 3 Ru), so the two faces' values are of unlike states.", "In RPBE the reactant lies above the free molecule at this structure, so barriers and rates from that state mean little there."], "doubts": ["The barrier to getting through the layer from the gas has no estimate here, and may be what limits this step.", "Some of these results are doubtful; see the notes after them."], "notes_on_the_results": {"doubts": ["In rev-vdW-DF2 1 of 5 starts of Ru(acac)2(CO)2* on the clean face didn't stay as they were. The lowest of those became Ru(acac)2(CO)* + CO*, 0.40 eV below the given state, which may be short-lived."]}, "run_times": ["a search for a fragment's layers with the learned potential PET-MAD (240 atoms): 7,437 s on 16 vCPUs (AMD EPYC).", "anneals by molecular dynamics, and relaxations with a learned potential, and not DFT (128 atoms): 125 s on one shared H100.", "relaxations with a learned potential, and not DFT (128 atoms): 3 s on one shared H100.", "rev-vdW-DF2 relaxation of a slab in our DFT code, 4 runs (128 atoms): 273 to 844 s each on 16 vCPUs (AMD EPYC).", "rev-vdW-DF2 single point on a slab in our DFT code, with a search for lower electronic states, 3 runs (128 to 161 atoms): 76 to 2,286 s each on 16 vCPUs (AMD EPYC, Intel Xeon).", "a search for a fragment's poses with the learned potential PET-MAD (133 atoms): 3,093 s on 16 vCPUs (AMD EPYC).", "a search for a step's saddles with the learned potential PET-MAD, 2 runs (133 to 161 atoms): 4,171 to 5,880 s each on 16 vCPUs (Intel Xeon).", "a search for a fragment's poses among spectators with the learned potential PET-MAD (161 atoms): 3,053 s on 16 vCPUs (AMD EPYC).", "rev-vdW-DF2 search for a saddle and its ends in our DFT code, with the learned potential PET-MAD choosing the steps (161 atoms): 4,094 s on 16 vCPUs (Intel Xeon).", "r²SCAN+rVV10 single point on a slab in our DFT code, with a search for lower electronic states, 2 runs (128 to 161 atoms): 462 to 843 s each on 16 vCPUs (AMD EPYC, Intel Xeon).", "optB88-vdW single point on a slab in our DFT code, with a search for lower electronic states, 2 runs (128 to 161 atoms): 91 to 105 s each on 16 vCPUs (AMD EPYC).", "RPBE single point on a slab in our DFT code, with a search for lower electronic states, 2 runs (128 to 161 atoms): 73 to 159 s each on 16 vCPUs (AMD EPYC, Intel Xeon).", "rev-vdW-DF2 force constants of an adsorbate by finite differences in our DFT code, 6 runs (161 atoms): 2,205 to 8,740 s each on 16 vCPUs (Intel Xeon)."]}